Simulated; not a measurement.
{"film": "phosphosilicate glass with one P to eight Si", "guest": "Al", "method": "Plane-wave PAW DFT in our DFT code, at Γ, in fixed periodic cells with one added atom of the guest. Many starts were proposed by a learned potential, and r²SCAN found every structure here, with a cutoff of 330 eV, coarse grids and a held total spin. Energies are single points at those structures, with a free spin and the program's search for lower electronic states, in r²SCAN, r²SCAN+rVV10 and PBEsol at 570 eV, and in HSE06 and DD-PBE0 at 510 eV. (The cutoffs are smooth, and the program's warnings quote their upper ends, 10% higher.) Another method may prefer another site, spin or path than r²SCAN's. DD-PBE0 is PBE0 with 1/ε∞ of exact exchange, here 0.46. A full shell with a wide gap was tested for a magnetic state only in r²SCAN. There is no spin–orbit coupling, and no thermal or zero-point term. A cell's highest filled and lowest empty Kohn–Sham levels are given where they lie at the guest, shifted for its images, which can put them outside the gap.", "cells": "The film is modelled by 5 periodic cells, with no surface, which were chosen from 12 for a low energy and a wide gap. Each was built from chosen groups, with no dangling bond, by Wooten, Winer and Weaire's bond switching on our own rough springs, at a chosen 2.2 g/cm³, so its chemistry is assumed, and a deposited film has more defects. The learned potential PET-MAD-S 1.6 then relaxed each, with or without a brief anneal, and kept whichever of 50 or more local disturbances lowered it, and r²SCAN+rVV10 relaxed it to zero stress. This record uses 3 of them.", "check_against_measurements": "We found no measured energy of solution or charge level to check these against. Ten ions' bonds in silica, two silicate glasses and As₂Se₃ were a mean of 3.7% from those in X-ray absorption, and mostly too long, which missed our mark of 3%. The measured ions have compensating charges nearby, which these lack, and six are in a glass of another composition.", "known_errors": "Cells scatter by a median 0.14 eV, and in 10 trials another seed's first search moved the stablest energy by a mean of 0.15 eV (each about 6% of a typical one), and at worst by 0.65 eV. In cells four times as large, 9 energies at charge +1 moved by a mean of 0.02 eV (about 1%), 16 at +2 by 0.10 eV (2%), and 10 at higher charges by 0.25 eV (5%), and at worst by 0.53 eV. About a tenth of charged sites have a potential that is centred away from the guest, and can be further off. VASP's r²SCAN, at the same structures, differed from 21 energies of solution by a mean of 0.04 eV (1.5%). A search twice as hard found a site over 0.1 eV lower for 16 of 81 charges, and ended that much higher for 3. Real films have rarer and deeper sites, and other defects, than a few small cells do, and their density may differ.", "film_alone": {"atoms_in_a_cell": {"Si": 32, "P": 4, "O": 74}, "density_g_per_cm3": 2.31, "r²SCAN_permittivity_at_Γ_as_a_median_of_three_cells": {"static": 4.0, "optical": 2.19}, "gap_at_Γ_eV": {"r²SCAN": 6.0, "r²SCAN+rVV10": 5.88, "PBEsol": 5.3, "HSE06": 7.1, "DD-PBE0": 10.04}}, "definitions": "An energy of solution is that of moving one atom from its own crystal (fcc Al, relaxed in each semilocal method on a dense mesh), or from the vacuum, to the lowest site found in a cell. Any electrons go to or from the middle of that method's gap. A real contact sets another Fermi level, and each eV higher adds the charge × 1 eV, so a negative energy needn't mean that the metal dissolves. A charge is the whole cell's, and needn't be the guest's oxidation state. Its images are corrected by Kumagai and Oba's scheme. Charges from 0 to +3 were tried. A learned potential relaxed over 100 starts in a cell, in its voids and its bonds, and at each charge r²SCAN relaxed the lowest few and some others. In cell 3 r²SCAN also started from low sites found there for Al. In cell 1 r²SCAN also started from low sites found there for Y. In cell 2 r²SCAN also started from low sites found there for Au. The guest replaces no atom, so a slow reaction with the film could end lower. A charge has values only if r²SCAN leaves no loose electron, hole or spin in the film in at least half of the cells, though the film's own bonds may take up or give a pair of electrons. A level under 0 or over the gap lies in a band. Two of the film's atoms count as bonded up to 0.33 Å over their covalent radii's sum, unless both are Si, Ge, B or P and they share two or more N, O or C neighbours. A bond is listed as broken or made only if their distance also changes by over 0.5 Å, and a metal's contacts with metals, Si or Ge aren't listed.", "stablest_charge_at_mid-gap": {"r²SCAN": "+1", "r²SCAN+rVV10": "+1", "PBEsol": "+1", "HSE06": "+1", "DD-PBE0": "+1"}, "its_mean_energy_of_solution_eV": {"from_its_crystal": {"r²SCAN": -1.72, "r²SCAN+rVV10": -1.84, "PBEsol": -1.43}, "from_the_free_atom": {"r²SCAN": -5.3, "r²SCAN+rVV10": -5.57, "PBEsol": -5.23, "HSE06": -5.25, "DD-PBE0": -5.67}}, "references'_moments_μB": {"the_free_atom": 1.0}, "mean_charge_levels_over_the_valence_edge_eV": {"r²SCAN": {"+3/+1": 0.83, "+1/0": 3.13}, "r²SCAN+rVV10": {"+3/+1": 0.82, "+1/0": 3.12}, "PBEsol": {"+3/+1": 0.64, "+1/0": 3.03}, "HSE06": {"+3/+1": 1.71, "+1/0": 4.08}, "DD-PBE0": {"+3/+1": 3.5, "+1/0": 5.88}}, "methods_agree_on": {"the_stablest_charge": true, "the_sign_from_its_crystal": true, "the_sign_from_the_free_atom": true}, "by_charge": {"0": {"mean_from_its_crystal_eV": {"r²SCAN": -1.59, "r²SCAN+rVV10": -1.66, "PBEsol": -1.05}, "mean_from_the_free_atom_eV": {"r²SCAN": -5.17, "r²SCAN+rVV10": -5.4, "PBEsol": -4.86, "HSE06": -4.72, "DD-PBE0": -4.81}, "r²SCAN_lowest_sites": {"cell 1": {"the_same_in_VASP_6.6.1_eV": -2.13, "film's_bonds_changed": {"broken": {"Si–O": 1, "P–O": 3}, "made": {"Si–O": 1, "P–O": 1}}, "neighbours_Å": "O 1.71, O 1.73, O 1.76, O 1.76", "guest's_Bader_charge_e": 2.6, "cell's_moment_μB": 1.0, "guest's_Hirshfeld_moment_μB": 0.01, "highest_filled_level": {"over_the_film's_valence_edge_eV": 3.52, "share_on_the_guest": 0.01}, "lowest_empty_level": {"over_the_film's_valence_edge_eV": 5.49, "share_on_the_guest": 0.01}}, "cell 2": {"from_its_crystal_eV": -0.95, "film's_bonds_changed": {"broken": {"P–O": 2}}, "neighbours_Å": "O 1.68, O 1.70, O 1.79, O 1.88", "guest's_Bader_charge_e": 2.59, "cell's_moment_μB": 1.0, "guest's_Hirshfeld_moment_μB": 0.02, "highest_filled_level": {"over_the_film's_valence_edge_eV": 2.59, "share_on_the_guest": 0.01}, "lowest_empty_level": {"over_the_film's_valence_edge_eV": 4.66, "share_on_the_guest": 0.01}}, "cell 3": {"film's_bonds_changed": {"broken": {"Si–O": 4, "P–O": 2}, "made": {"Si–O": 4}}, "guest's_Bader_charge_e": 2.59, "cell's_moment_μB": 1.0, "atoms_within_3.6_Å_of_the_guest_xyz": "O 1.50 -0.78 -0.31; O -0.90 0.26 -1.45; O 0.28 1.43 0.92; O -0.88 -1.09 1.05; Si 1.64 2.07 0.42; O 1.67 1.90 -1.20; Si -2.39 0.77 -1.59; Si 1.88 -2.06 -1.15; P -1.97 -2.10 1.14; O 2.91 1.41 1.19; O -2.71 2.04 -0.66; O 1.10 -3.37 -0.60; O 1.40 -1.95 -2.68"}}}, "+1": {"mean_from_its_crystal_eV": {"r²SCAN": -1.72, "r²SCAN+rVV10": -1.84, "PBEsol": -1.43}, "mean_from_the_free_atom_eV": {"r²SCAN": -5.3, "r²SCAN+rVV10": -5.57, "PBEsol": -5.23, "HSE06": -5.25, "DD-PBE0": -5.67}, "r²SCAN_lowest_sites": {"cell 1": {"the_same_in_VASP_6.6.1_eV": -2.1, "charge_correction_in_that_eV": 0.36, "film's_bonds_changed": {"broken": {"Si–O": 1, "P–O": 3}, "made": {"Si–O": 1, "P–O": 1}}, "neighbours_Å": "O 1.69, O 1.74, O 1.74, O 1.81", "guest's_Bader_charge_e": 2.61, "cell's_moment_μB": 0, "lowest_empty_level": {"over_the_film's_valence_edge_eV": 2.45, "share_on_the_guest": 0.01}}, "cell 2": {"from_its_crystal_eV": -1.49, "charge_correction_in_that_eV": 0.33, "film's_bonds_changed": {"broken": {"Si–O": 2, "P–O": 1}, "made": {"Si–O": 2}}, "neighbours_Å": "O 1.73, O 1.74, O 1.76, O 1.87", "guest's_Bader_charge_e": 2.6, "cell's_moment_μB": 0, "highest_filled_level": {"over_the_film's_valence_edge_eV": 1.13, "share_on_the_guest": 0.01}}, "cell 3": {"charge_correction_in_that_eV": 0.39, "film's_bonds_changed": {"broken": {"Si–O": 1, "P–O": 1}, "made": {"Si–O": 1}}, "neighbours_Å": "O 1.71, O 1.71, O 1.77, O 1.87", "guest's_Bader_charge_e": 2.59, "cell's_moment_μB": 0, "highest_filled_level": {"over_the_film's_valence_edge_eV": -0.48, "share_on_the_guest": 0.01}, "lowest_empty_level": {"over_the_film's_valence_edge_eV": 5.0, "share_on_the_guest": 0.02}}}}, "+3": {"mean_from_its_crystal_eV": {"r²SCAN": 2.63, "r²SCAN+rVV10": 2.4, "PBEsol": 2.59}, "mean_from_the_free_atom_eV": {"r²SCAN": -0.96, "r²SCAN+rVV10": -1.34, "PBEsol": -1.21, "HSE06": -1.57, "DD-PBE0": -2.64}, "r²SCAN_lowest_sites": {"cell 1": {"the_same_in_VASP_6.6.1_eV": 3.43, "charge_correction_in_that_eV": 3.71, "film's_bonds_changed": "none", "neighbours_Å": "O 1.75, O 1.78, O 1.92, O 1.99, O 2.04", "guest's_Bader_charge_e": 2.61, "cell's_moment_μB": 0}, "cell 2": {"from_its_crystal_eV": 2.03, "charge_correction_in_that_eV": 3.15, "film's_bonds_changed": {"broken": {"Si–O": 2}, "made": {"Si–O": 2}}, "guest's_Bader_charge_e": 2.61, "cell's_moment_μB": 0, "atoms_within_3.6_Å_of_the_guest_xyz": "O -0.35 -1.21 -1.22; O 0.58 1.51 -0.72; O -0.95 0.05 1.51; O 1.66 -0.83 -0.01; Si 1.16 -1.73 -1.45; P 0.53 3.01 -0.98; P -1.36 -0.46 2.89; Si 3.27 -0.44 0.32; O 1.97 -1.03 -2.65"}}}}, "doubts": ["Some of these results are doubtful; see the notes after them."], "notes_on_the_results": {"doubts": ["At charge 0 in cell 3, in PBEsol, an electron lies in the film, away from the guest.", "At charge 0 in cell 3, in r²SCAN, r²SCAN+rVV10, HSE06 and DD-PBE0, much of the spin lies in the film, away from the guest.", "At charge +2, the cells' sites rank quite differently in DD-PBE0 than in r²SCAN, so the mean there is probably too high, and its levels unsure."]}, "run_times": ["relaxations with a learned potential, and not DFT, 24 runs (111 atoms): 6 to 26 s each on one shared H100.", "relaxations at each charge, in r²SCAN at the searches' cutoff, in our DFT code, 3 runs (111 atoms): 1,056 to 1,325 s each on 8 vCPUs (AMD EPYC).", "relaxations at each charge, in r²SCAN at the searches' cutoff, in our DFT code, 15 runs (111 atoms): 43 to 601 s each on 4 vCPUs (AMD EPYC, AMD EPYC 9755).", "relaxations of the film with the guest taken out, in r²SCAN at the searches' cutoff, in our DFT code, 5 runs (110 atoms): 355 to 1,095 s each on 4 vCPUs (AMD EPYC 9755, Intel Xeon).", "single points in r²SCAN, with the search for lower states, in our DFT code, 5 runs (110 atoms): 49 to 234 s each on 8 vCPUs (AMD EPYC 9755, Intel Xeon).", "single points in r²SCAN, then r²SCAN+rVV10, then PBEsol, with the search for lower states, in our DFT code, 15 runs (110 to 111 atoms): 50 to 427 s each on 8 vCPUs (AMD EPYC, AMD EPYC 9755, Intel Xeon).", "single points in HSE06, then DD-PBE0, with the search for lower states, in our DFT code, 10 runs (110 to 111 atoms): 13 to 33 s each on one H200.", "single points in HSE06, then DD-PBE0, with the search for lower states, in our DFT code, 2 runs (111 atoms): 22 to 33 s each on one H100.", "single points in HSE06, then DD-PBE0, with the search for lower states, in our DFT code, 3 runs (111 atoms): 140 to 952 s each on 16 vCPUs (AMD EPYC, Intel Xeon, Intel Xeon 6975P-C).", "the free atom in r²SCAN, in our DFT code (1 atoms): 227 s on 8 vCPUs (AMD EPYC).", "the free atom in r²SCAN+rVV10, in our DFT code (1 atoms): 298 s on 8 vCPUs (AMD EPYC).", "the free atom in PBEsol, in our DFT code (1 atoms): 52 s on 8 vCPUs (AMD EPYC).", "the free atom in HSE06, in our DFT code (1 atoms): 107 s on 8 vCPUs (AMD EPYC).", "the free atom in DD-PBE0, in our DFT code (1 atoms): 161 s on 8 vCPUs (AMD EPYC).", "the guest's own crystal, relaxed in r²SCAN, in our DFT code (1 atoms): 9 s on 8 vCPUs (AMD EPYC).", "the guest's own crystal, relaxed in r²SCAN+rVV10, in our DFT code (1 atoms): 8 s on 8 vCPUs (AMD EPYC).", "the guest's own crystal, relaxed in PBEsol, in our DFT code (1 atoms): 6 s on 8 vCPUs (AMD EPYC)."]}